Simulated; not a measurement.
{"formula": "Zr2Fe12As7", "space_group": "Pm", "property": "magnetic ground state among collinear orders", "method": {"name": "r²SCAN", "program": "dft", "known_error": "On metals of V to Ni other than oxides and halides in our tests, it told rightly whether a magnet has a net moment or is an antiferromagnet in 82 of 96, made strong magnets' net moments 14% too large on average, and gave moments to 13 of 22 that have no magnetic order. Its competing phases and elements may have used any of our builds. Put on one zero, their energies agreed within 0.13 meV per atom in nine of ten, but about one magnetic run in fifty ended in another state."}, "notes": ["The moments are spins alone, and a site's is that within a sphere whose radius is about 0.4 of its atom's shortest bond.", "A label such as Fe1 counts that element's sites, in the structure's order.", "Moments that are too large can reverse the polarisation's sign, as they do in iron.", "r²SCAN puts the magnetic metals Cr, Fe and Co too low in energy beside many of their compounds, so one that has been made can seem unstable, most of all where that element is among its competing phases.", "In our tests r²SCAN made most magnetic metals' net moments too large, a few by over half. A weak moment can be several times too large, and even a large one may not be real."], "caution": "Some of these results are doubtful; see the notes after them.", "structure": {"cell": {"a": 9.765, "b": 3.566, "c": 9.877, "beta": 119.58}, "sites": [["Zr", "1a", 0, 0, 0], ["Zr", "1b", 0.3351, 0.5, 0.6617], ["Fe", "1a", 0.1208, 0, 0.741], ["Fe", "1a", 0.2688, 0, 0.3719], ["Fe", "1a", 0.3927, 0, 0.1673], ["Fe", "1a", 0.6221, 0, 0.884], ["Fe", "1a", 0.7814, 0, 0.6174], ["Fe", "1a", 0.8403, 0, 0.2238], ["Fe", "1b", 0.0549, 0.5, 0.3017], ["Fe", "1b", 0.2502, 0.5, 0.948], ["Fe", "1b", 0.512, 0.5, 0.3996], ["Fe", "1b", 0.5947, 0.5, 0.135], ["Fe", "1b", 0.702, 0.5, 0.7577], ["Fe", "1b", 0.8839, 0.5, 0.4849], ["As", "1a", 0.0842, 0, 0.4851], ["As", "1a", 0.4036, 0, 0.9176], ["As", "1a", 0.5225, 0, 0.6013], ["As", "1a", 0.6772, 0, 0.3431], ["As", "1b", 0.2285, 0.5, 0.1871], ["As", "1b", 0.8007, 0.5, 0.0418], ["As", "1b", 0.9625, 0.5, 0.7667]], "relaxed_in": "r²SCAN", "starting_structure": "a guess, made by putting other elements into another crystal's structure, and relaxing or resizing it with learned potentials"}, "values": {"magnetic_order": "ferrimagnetic", "kind_of_order_is_decided_in_this_method": true, "net_moment_μB_per_formula_unit": 11.25, "magnetisation_T": 0.44, "site_moments_μB": {"Fe1": 2.54, "Fe2": 2.69, "Fe4": -2.46, "Fe3": 2.77, "Fe6": 2.59, "Fe5": -2.52, "Fe7": 2.73, "Fe11": -2.65, "Fe8": 2.7, "Fe9": 3.03, "Fe10": 3.0, "Fe12": -2.93}, "spin_polarisation_at_fermi_level_percent": -38, "list_of_orders": [{"order": "parallel spins", "energy_meV_per_magnetic_atom": 0}, {"order": "the ground state's order (spins opposed in none of the Fe–Fe pairs at 2.56 Å, none at 2.59 Å, none at 2.75 Å, 2/3 at 2.88 Å, 2/3 at 2.94 Å and 2/3 at 4.42 Å)", "energy_meV_per_magnetic_atom": 5.3}, {"order": "spins opposed in none of the Fe–Fe pairs at 2.56 Å, none at 2.59 Å, none at 2.75 Å, 2/3 at 2.88 Å, none at 2.94 Å and 2/3 at 4.42 Å", "energy_meV_per_magnetic_atom": 5.3}, {"order": "spins opposed in none of the Fe–Fe pairs at 2.56 Å, none at 2.59 Å, none at 2.75 Å, 2/3 at 2.88 Å, 2/3 at 2.94 Å and none at 4.42 Å", "energy_meV_per_magnetic_atom": 9.8}, {"order": "spins opposed in all of the Fe–Fe pairs at 2.56 Å, none at 2.59 Å, none at 2.75 Å, all at 2.88 Å, none at 2.94 Å and all at 4.42 Å", "energy_meV_per_magnetic_atom": 120}]}, "ground_state": {"method": "r²SCAN", "program": "dft", "energy_above_hull_meV_per_atom": 76}, "notes_on_the_results": {"notes": ["By their coarse meshes of k-points, the list's energies can be several meV off.", "The polarisation is averaged over about 0.1 eV, and is negative since it favours the minority spin.", "The crystal's relaxation began in space group P-6 with 21 atoms in the primitive cell, and didn't keep that symmetry.", "Spins are parallel out to 2.87 Å, and opposed in all of the Fe1–Fe5 pairs at 2.91 Å and in none of the Fe10–Fe8 pairs at 2.93 Å.", "This is the lowest state found from 18 collinear starts. The list's distances and energies, per Fe, are from rougher runs with fewer k-points, on the structure relaxed from parallel spins. With the two compared states relaxed and with the full k-points, this state lies 17.0 meV per Fe below parallel spins. The list leaves out further states, from +68 up.", "This order ends lower than in the list, after a relaxation that strains the crystal by up to 1.4% and shifts atoms by up to 0.14 Å."]}}